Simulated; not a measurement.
{"material": "amorphous Ti₇₁Zr₂₉ oxide", "nominal_atomic_percent": {"O": 66.67, "Ti": 23.67, "Zr": 9.67}, "how_its_cells_were_made": "The learned potential PET-MAD-S 1.6 cooled 6 melts of about 102 atoms (starting temperature 3300 to 3800 K) at 72 to 84 K/ps, with its pressure corrected to DFT's, to 45% of their starting temperature, and then to 300 K in a few ps. VASP, in r²SCAN+rVV10 without spin, then relaxed each glass's atoms and volume at 0 K. Springs kept the hot anions from pairing. So fast a quench leaves more disorder than a real glass has, and the composition may really crystallise or unmix.", "cell": "Number 4 of 6. One cell's values scatter about the glass's.", "atoms_in_the_cell": {"O": 68, "Ti": 24, "Zr": 10}, "structure": {"method": "A learned potential's quench, last relaxed in r²SCAN+rVV10 by our DFT code.", "cubic_cell_side_angstrom": 10.51, "positions_angstrom": {"O": [[0.58, 1.83, 6.09], [6.74, 3.23, 3.79], [5.41, 0.6, 7.87], [9.43, 0.23, 0.77], [10.31, 0.17, 7.77], [2.01, 3.86, 5.97], [8.93, 6.94, 10.32], [10.44, 6.76, 7.85], [9.78, 8.34, 2.08], [0.68, 6.27, 2.33], [8.67, 7.31, 4.66], [3.25, 4.48, 1.03], [7.01, 1.7, 0.27], [3.74, 9.84, 3.05], [0.16, 5.98, 5.31], [3.55, 1.49, 5.35], [6.65, 6.13, 5.16], [2.01, 8.21, 4.2], [9.82, 1.47, 2.93], [2.3, 8.29, 8.31], [1.67, 9.82, 6.41], [4.86, 8.3, 8.03], [10.02, 8.62, 6.27], [7.1, 4.2, 9.18], [3.35, 7.23, 2.04], [4.19, 9.5, 5.86], [2.92, 5.48, 4.06], [7.51, 0.87, 2.75], [4.5, 5.07, 9.52], [4.4, 2.13, 10.36], [0.69, 3.58, 3.93], [8.09, 1.53, 8.11], [5.15, 1.71, 2.57], [8.47, 5.07, 6.75], [8.68, 0.98, 5.47], [3.13, 3.01, 3.44], [3.87, 6.97, 5.66], [3.86, 7.41, 10.26], [10.07, 8.95, 9.4], [5.49, 9.82, 1.17], [6.01, 1.03, 4.96], [7.46, 9.7, 9.52], [5.45, 6.2, 2.87], [10.1, 1.87, 9.63], [8.03, 6.07, 2.28], [6.84, 3.27, 6.85], [3.81, 10.08, 9.77], [7.62, 7.39, 7.66], [9.95, 9.63, 4.06], [7.0, 9.51, 6.36], [8.53, 3.36, 1.5], [5.6, 8.27, 4.18], [4.91, 4.07, 5.36], [6.13, 4.3, 1.13], [1.55, 9.14, 0.8], [2.34, 1.16, 8.23], [8.85, 3.69, 4.8], [9.49, 4.52, 9.55], [4.12, 3.26, 7.96], [10.32, 3.66, 7.43], [5.1, 5.87, 7.3], [6.47, 6.73, 10.4], [1.41, 0.53, 4.22], [7.48, 8.92, 2.76], [2.48, 5.7, 7.67], [0.88, 3.09, 1.31], [1.64, 3.49, 9.13], [1.24, 6.04, 10.17]], "Ti": [[9.06, 6.84, 6.52], [4.77, 2.48, 4.29], [0.05, 4.22, 5.56], [9.15, 0.22, 9.32], [8.43, 2.02, 4.02], [3.71, 6.86, 8.52], [0.81, 1.97, 8.06], [8.46, 3.48, 8.1], [10.51, 0.04, 5.63], [3.39, 5.13, 6.0], [0.67, 5.12, 8.79], [2.78, 9.8, 4.68], [9.03, 10.05, 2.47], [1.98, 2.26, 4.73], [0.56, 8.7, 7.8], [7.19, 7.1, 3.44], [6.85, 0.71, 6.61], [7.59, 7.82, 9.47], [3.42, 3.46, 9.78], [5.55, 4.26, 8.04], [7.06, 4.37, 5.32], [3.98, 7.0, 3.75], [9.92, 2.2, 1.1], [6.55, 2.62, 1.72]], "Zr": [[3.49, 10.05, 7.71], [1.81, 4.54, 2.47], [5.74, 7.84, 6.27], [4.71, 5.91, 0.94], [5.65, 0.48, 9.94], [0.31, 7.65, 0.53], [7.98, 5.13, 0.45], [0.1, 7.57, 3.86], [3.47, 9.08, 1.0], [5.84, 10.16, 3.18]]}}, "density": {"method": "The volume that VASP's r²SCAN+rVV10 gave after the learned potential's quench.", "known_error": "It was 4% from the measured density (root mean square) in 45 oxide glasses and dense films.", "g_per_cm3": 4.5}, "thermal_conductivity": {"method": "Calculated by the harmonic theory of Allen and Feldman, in r²SCAN+rVV10 without spin, by our plane-wave PAW DFT code. That relaxed the cell's atoms again at its volume, to 0.003 eV/Å, and found its force constants by perturbation theory, at 500 eV and Γ. They were interpolated to 4×4×4 wavevectors, with the long-ranged forces of the Born charges. A mode's diffusivity sums its couplings to the others by the heat flux, and we gave that sum's delta function a Gaussian's standard deviation of 1.2 meV, which is four spacings of the lower half of the modes. The modes have Bose–Einstein statistics, and the structure is frozen at every temperature. Anharmonicity, the long free paths of sound waves, any electrons' heat and a film's interfaces are left out.", "known_error": "It usually reads low, and it failed its check on films. For about 55 bulk oxide glasses at room temperature, it gave a median 0.8 of the measured value, and 0.65 to 1.1 for eight in ten. About a quarter of those were measured as diffusivities, which we multiplied by our own heat capacities. For 19 oxide and nitride films the median was 0.8 too, but that range was 0.5 to 1.6, and it predicted the changes between one laboratory's films no better than assuming none. In–Zn and In–Ga–Zn oxides read 0.45 to 0.75, and no oxide of Hf or Zr could be checked. Other temperatures are nearly unchecked, and the cold values can be much lower still, as Si₃N₄'s was at 100 K.", "at_300_k_w_per_m_k": 1.18, "along_x_y_and_z_at_300_k_w_per_m_k": [1.15, 1.21, 1.17], "by_temperature_w_per_m_k": {"100 K": 0.515, "150 K": 0.768, "200 K": 0.953, "250 K": 1.09, "300 K": 1.18, "400 K": 1.3, "500 K": 1.36, "600 K": 1.4}}, "dielectric_response": {"method": "Perturbation theory in r²SCAN+rVV10 by our DFT code, on a shifted 2×2×2 mesh, with the ions' part from the harmonic modes at Γ. One soft mode can dominate that part in a cell.", "known_error": "These weren't themselves checked against measurements. In 356 oxide cells both constants were a median 2% above those of a method in VASP, whose static constant erred by about 25% against measured oxides. That one was 1.6 to 1.8 times too high for five of nine films with much La or Zr, and only 0.4 to 0.6 of the four highest measured constants, those of Nb₂O₅, SrTa₂O₆, LaLuO₃ and a bismuth borate.", "electronic_dielectric_constant": 5.44, "static_dielectric_constant": 27.7, "mean_born_charges_e": {"O": -2.6, "Ti": 5.01, "Zr": 5.67}}, "run_times": ["r²SCAN+rVV10 relaxation, perturbation theory with a field and Allen–Feldman sums in our DFT code (102 atoms): 536 s on 16 vCPUs (AMD EPYC)."]}